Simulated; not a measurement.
{"formula": "Cs2Hg3Ti2S8", "space_group": "P-1", "property": "orbital make-up of the electronic states", "method": {"name": "r²SCAN+rVV10, with Löwdin's projections of the states", "program": "our DFT code", "known_error": "In our tests on 61 crystals, our DFT code and VASP agreed within 0.05 eV on a centre and 1 point on a share nine times in ten, but another choice of orbitals often changes a share by 10 to 60% of itself, and typically moves a centre by 0.1 eV, or by 0.3 for an early metal's d and 0.7 for a metal's p."}, "notes": ["Our DFT code projects the states on free atoms' orbitals, made orthogonal by Löwdin's method, and our own script averages over energy, so counts and shares are approximate.", "A shell's centre is the mean energy of the middle 80% of its filled states, over all its element's atoms, and its marks are the means around their 10% and 90% points. Its count includes its share of the bonds, so a formally empty shell has one too.", "Energies are from the valence-band top, and states are counted down to −17 eV. A shell may have gaps between its marks, so its centre is a mean and needn't be a level. Weight in a distant band can pull a mark far out, and the centre too.", "The shares of the highest filled and the lowest empty state are means over any states that are degenerate with them. Those within 0.3 eV can differ, since a flatter band nearby can outweigh that state.", "The rest of the states lies in shells that aren't named, such as most elements' outer s, or in no orbital, as between the atoms. Most metals' empty p shells aren't projected on, so their neighbours' counts and shares take in part of that weight.", "The empty d shell of Cs isn't projected on, so the other atoms' shares take in part of that weight.", "These states are calculated without spin–orbit coupling, which would split Cs 5p and Hg 5d.", "The remaining notes are on the crystal's structure and ground state.", "The gap in r²SCAN+rVV10 is typically 20 to 30% too narrow, by our tests."], "structure": {"cell": {"a": 6.545, "b": 7.853, "c": 8.925, "alpha": 105.82, "beta": 93.69, "gamma": 107.84}, "sites": [["Cs", "2i", 0.392, 0.5481, 0.7583], ["Hg", "1a", 0, 0, 0], ["Hg", "2i", 0.2189, 0.9321, 0.5935], ["Ti", "2i", 0.2318, 0.8447, 0.2373], ["S", "2i", -0.0152, 0.7, 0.0097], ["S", "2i", 0.1855, 0.6423, 0.3804], ["S", "2i", 0.2068, 0.1252, 0.3771], ["S", "2i", 0.4411, 0.1107, 0.8481]], "relaxed_in": "r²SCAN+rVV10", "starting_structure": "a calculated one from the Open Quantum Materials Database"}, "values": {"filled_shells": {"Cs 5p": {"electrons_per_atom": 6.0, "centre_eV": -7.43, "lower_mark_eV": -7.5, "upper_mark_eV": -7.1}, "Hg 5d": {"electrons_per_atom": 9.9, "centre_eV": -6.37, "lower_mark_eV": -6.8, "upper_mark_eV": -5.3}, "Ti 3d": {"electrons_per_atom": 2.7, "centre_eV": -2.07, "lower_mark_eV": null, "upper_mark_eV": -1.0}, "S 3p": {"electrons_per_atom": 4.8, "centre_eV": -1.83, "lower_mark_eV": -4.4, "upper_mark_eV": -0.6}}, "shares_within_0.3_eV_of_the_valence_band_top_percent": {"S 3p": 90, "Hg 5d": 5, "Ti 3d": 2, "the rest": 3}, "shares_within_0.3_eV_of_the_conduction_band_bottom_percent": {"Ti 3d": 65, "S 3p": 11, "Hg 5d": 1, "the rest": 23}, "shares_of_the_highest_filled_state_percent": {"S 3p": 92, "Hg 5d": 4, "Ti 3d": 1, "the rest": 3}, "shares_of_the_lowest_empty_state_percent": {"Ti 3d": 67, "S 3p": 7, "Hg 5d": 1, "the rest": 25}}, "ground_state": {"method": "r²SCAN+rVV10", "program": "our DFT code", "energy_above_hull_meV_per_atom": 35, "magnetic_order": "none"}, "notes_on_the_results": {"notes": ["Part of Ti 3d lies far down, among the s bands, which pull its lower mark down to −7.0 eV, so that isn't given as a value.", "The highest energy at which Cs 5p holds most of the states is −7.32 eV, and the next band begins 0.30 eV above that."]}, "run_times": {"this_property": ["Our DFT code, r²SCAN+rVV10 single point with density of states (15 atoms, 48 k-points, 504-point k-mesh for the density of states): 90 s on 16 vCPUs (Intel Xeon)."]}}